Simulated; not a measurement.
{"formula": "LuCuZrS4", "space_group": "Imma", "property": "spin–orbit splittings at the band edges", "method": {"name": "r²SCAN with spin–orbit coupling", "program": "dft", "known_error": "In our tests on 11 semiconductors with no atom heavier than tellurium, r²SCAN's split-off energies were typically 5% under the measured ones (in Carrier and Wei, arXiv:cond-mat/0403409), while its gaps are usually too narrow, and its spin splittings have had only one test against measurement (Sakano et al., arXiv:1205.3005)."}, "notes": ["The bands, and so the gap, were made self-consistent with spin–orbit coupling, with no atom moved.", "The crystal has an inversion, which with time reversal keeps every level twofold, so no band's spins are split.", "The remaining notes are on the crystal's structure and ground state.", "r²SCAN puts Cu's and Ag's filled d levels too high, so such a compound's gap is typically 0.6 to 1.1 eV too narrow, and can close."], "structure": {"cell": {"a": 7.436, "b": 7.505, "c": 10.585}, "sites": [["Lu", "4a", 0, 0, 0], ["Cu", "4e", 0, 0.25, 0.6223], ["Zr", "4c", 0.25, 0.25, 0.25], ["S", "8h", 0, 0.0088, 0.2523], ["S", "8i", 0.2495, 0.25, 0.4919]], "relaxed_in": "r²SCAN", "starting_structure": "a guess, made by putting other elements into another crystal's structure, and relaxing or resizing it with learned potentials"}, "values": {"r²SCAN_gap_without_the_coupling_eV": 0.08, "r²SCAN_gap_with_the_coupling_eV": 0.07, "valence_top_at": "Γ", "conduction_bottom_at": "Γ", "valence_spin_splitting_meV": 0, "valence_spin_splitting_coefficient_α_eV_Å": 0, "conduction_spin_splitting_meV": 0, "conduction_spin_splitting_coefficient_α_eV_Å": 0}, "ground_state": {"method": "r²SCAN", "program": "dft", "energy_above_hull_meV_per_atom": 0, "magnetic_order": "none"}, "notes_on_the_results": {"notes": ["Without the coupling, the valence edge at Γ has three levels within 121 meV. With it, the second pair of levels there lies 76 meV lower than the first, and the third 122 meV lower. The closest fit to one threefold level has a split-off energy of 14 meV. That doesn't count as a value, since unrelated levels can fit so small an energy by chance.", "Without the coupling, the conduction edge isn't a threefold level that lies clear of the other bands, so it gets no split-off energy."]}, "run_times": {"this_property": ["r²SCAN+SOC single point with band energies (14 atoms, 5×5×5 k-mesh, with a search for the band edges over many further k-points): 21 s on 16 vCPUs (AMD EPYC)."]}}